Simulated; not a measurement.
{"formula": "Rb3Tm3ThTe8", "space_group": "R-3m", "property": "band gap", "method": {"name": "HSE06, without phonons or spin–orbit coupling, but for the values that name the coupling", "program": "our DFT code", "known_error": "In our tests on six semiconductors with 4f electrons in the core, HSE06's gap was narrower than the measured one, mostly an edge of absorption, by 0.35 eV on average and by up to 0.6."}, "notes": ["Real 4f levels can lie within the gap, and absorb light below it.", "The remaining notes are on the crystal's structure and ground state.", "Tm is calculated as trivalent, with its 4f electrons held in the core, so their moment and levels are left out. Its PAW file is pslibrary's, regenerated with an added f projector that was set by agreement with VASP.", "Tm's empty 4f level may really lie below the conduction band, and narrow the gap.", "The ground state's values with spin–orbit coupling are our DFT code's without it, plus the changes that VASP finds in r²SCAN, since our DFT code can't add it with our PAW files that hold 4f electrons in the core."], "caution": "The crystal's structure or ground state is in some doubt; see the notes after the results.", "structure": {"cell": {"a": 8.824, "c": 25.585}, "sites": [["Rb", "9d", 0.5, 0, 0.5], ["Tm", "9e", 0.5, 0, 0], ["Th", "3a", 0, 0, 0], ["Te", "6c", 0, 0, 0.2674], ["Te", "18h", 0.1617, 0.8383, 0.599]], "relaxed_in": "r²SCAN+rVV10", "starting_structure": "a calculated one from the Alexandria database"}, "values": {"band_gap_eV": 1.91, "gap_type": "direct", "valence_top_at": "Γ", "conduction_bottom_at": "Γ", "least_direct_gap_eV": 1.91, "band_gap_with_spin_orbit_eV": 1.62, "least_direct_gap_with_spin_orbit_eV": 1.62}, "ground_state": {"method": "r²SCAN+rVV10", "program": "our DFT code", "energy_above_hull_meV_per_atom": 6, "band_gap_eV": 1.6, "band_gap_with_spin_orbit_eV": 1.31, "magnetic_order_without_4f_moments": "none"}, "notes_on_the_results": {"notes": ["The gap with spin–orbit coupling is HSE06's, less the 0.29 eV that the coupling takes from the gap in VASP's r²SCAN on this structure. That is only an estimate, and may be too wide, since VASP's band edges weren't searched for. The least direct gap with it is estimated in the same way. The coupling can't be added in our DFT code, since our PAW files with 4f electrons in the core are only scalar-relativistic.", "The remaining notes are on the crystal's structure and ground state.", "The ground state's band edges weren't searched for again with spin–orbit coupling, so its gap with that may be too wide."]}, "run_times": {"this_property": ["Our DFT code, HSE06 single point with band energies (15 atoms, 16 k-points, bands at 2 k-points): 2.0 min on 16 vCPUs (Intel Xeon)."]}}